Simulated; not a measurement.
{"step": "a step that breaks Hf140–H290 and H290–H291 and forms O106–H291 and Si160–H290, which the search gave in place of Si–O + H₂ → Si–H + H–O", "site": "one of the stack's own Si–O bonds", "place": "1.7 Å into the amorphous SiO₂ from interface 1, the upper (001) face of Si under SiO₂", "stack": "HfO₂/SiO₂ on Si(001)", "model": "The clean cell has 289 atoms and is 10.9 × 10.9 Å in the plane. It repeats 16 Å of Si, 6 Å of amorphous SiO₂, 10 Å of amorphous HfO₂ and 6 Å of amorphous SiO₂, with no vacuum. The cell is a periodic stack of 16 Å of Si(001), at its own r²SCAN lattice in the plane, and 10 Å of amorphous HfO₂, of about 9.5 g/cm³, with 6 Å of amorphous SiO₂ between them on each side. The channel's two faces have 24 Si–O and 4 Si–H bonds, and 2 Si–Si between their own atoms. The film has just enough oxygen to close every shell. The learned potentials NEP89 and PET-MAD melted the film and cooled it over about 160 ps, with restraints that kept the faces' chosen bonds, the layers and a small dipole, and kept it from crystallising. It was chosen from several such quenches for a clean gap and a weak field in the channel, in r²SCAN. r²SCAN made and undid 24 defects in it, to let it settle, and relaxed its atoms and its period. A real interface has many local structures, and this is only one model.", "method": "Plane-wave PAW DFT in our DFT code, with waves that fade out about a cutoff of 510 eV and end at 561, the one k-point (¼, ¼, ¼) and 0.01 eV of Gaussian smearing. A model of springs sketched routes for this step, with its possible partners and the sides from which they meet. PET-MAD and another learned potential followed those, and proposed 2 routes. The meta-GGA r²SCAN took a single point at each one's top, and relaxed the ends of each, with all atoms free in a fixed lattice. It ran a climbing-image nudged elastic band of five inner images on 1 of them. The screened hybrid HSE06 then relaxed that route's ends and band again. The values in the double range-separated hybrid HISS are single points on HSE06's structures. The values in r²SCAN+rVV10 and the GGA RPBE are single points on r²SCAN's structures. The periodic images of each stage's fitted dipole are removed by this study's own model of layered dielectrics. Every functional's start, top and end were solved with a search for lower electronic states. This is one step at one site of one model, and another mechanism can be lower. The energies have no vibrations, tunnelling or temperature.", "known_errors": "Against 10 measured activation energies of H₂'s reaction with dangling bonds and of the H's loss, with zero-point terms, HSE06 was 0.35 eV off on average (16% of their size). That missed our marks, but beat predicting no change between like cases. The others' mean misses were: HISS 0.36 eV (17%), r²SCAN 0.39 eV (18%). At the Si and Ge of a channel, its barriers counted from H₂ in the gas were on average 0.33 eV too low (21%), and its energies to free an H atom 0.48 eV too high (18%). Some of the measured barriers count from H₂ dissolved in the oxide, which could move that first error by 0.1 eV (6%) either way. Those are all in Si, SiGe, SiC or SiO₂, and no other material's, passivant's or step's energy was checked. In 162 cases drawn at random, a wider search from another seed found a top over 0.1 eV lower in r²SCAN for 11, by up to 1.05 eV (65% of its barrier). In 124 cases, VASP's r²SCAN barrier on the same structures differed by 0.01 eV on average (0.9%).", "notes": ["The path was begun for the named step, so a more direct one between these ends can be much lower.", "In HSE06 and r²SCAN the step between the relaxed ends differs from its name, as O106–Si160 is bonded at both ends."], "conventions": "The reaction energy is the end's less the start's. Each is this route's own local minimum, with the reactants or the products side by side, and their lowest form can lie well under it. Atoms keep their numbers in the clean stack, but for added ones and the site's own H, which follow those, and z runs across the layers. Each near atom is given in one periodic image, so a bond may cross the cell's edge. An IAO charge is an atom's charge in our DFT code's intrinsic atomic orbitals.", "bonds_in_HSE06": {"broken": ["Hf140–H290", "H290–H291"], "formed": ["O106–H291", "Si160–H290"]}, "barrier_eV": {"HSE06": 2.93, "HISS": 3.1, "r²SCAN": 2.99, "r²SCAN+rVV10": 2.98, "RPBE": 2.89}, "reverse_barrier_eV": {"HSE06": 0.98, "HISS": 1.08, "r²SCAN": 0.96, "r²SCAN+rVV10": 0.97, "RPBE": 0.9}, "reaction_energy_eV": {"HSE06": 1.94, "HISS": 2.02, "r²SCAN": 2.03, "r²SCAN+rVV10": 2.02, "RPBE": 2.0}, "eV over the neutral site alone and H₂ in the gas": {"start": {"HSE06": -0.2, "HISS": -0.24, "r²SCAN": -0.26, "r²SCAN+rVV10": -0.35, "RPBE": 0.0}, "top": {"HSE06": 2.72, "HISS": 2.86, "r²SCAN": 2.73, "r²SCAN+rVV10": 2.63, "RPBE": 2.89}, "end": {"HSE06": 1.74, "HISS": 1.78, "r²SCAN": 1.77, "r²SCAN+rVV10": 1.66, "RPBE": 2.0}}, "agreement_of_the_functionals": {"spread_of_the_barrier": "0.21 eV, or 7% of HSE06's barrier", "all_give_the_reaction_energy_one_sign": true}, "paths": {"HSE06": {"distance_along_it_angstrom": [0.0, 1.16, 2.49, 3.94, 5.53, 7.57, 9.6], "uncorrected_energy_eV": [0.0, 0.03, 0.2, 0.47, 2.93, 2.2, 1.96], "lengths_angstrom": {"O106–Si160": [1.61, 1.61, 1.61, 1.61, 1.81, 1.99, 1.99], "O106–H291": [3.52, 3.88, 3.24, 2.23, 1.09, 0.96, 0.99], "Hf140–H290": [2.36, 2.54, 3.29, 3.86, 4.24, 4.18, 4.58], "Si160–H290": [3.99, 3.35, 3.03, 2.72, 1.68, 1.48, 1.48], "H290–H291": [0.76, 0.75, 0.75, 0.74, 1.17, 2.69, 2.85]}}, "r²SCAN": {"distance_along_it_angstrom": [0.0, 1.07, 2.52, 4.18, 5.71, 7.84, 10.06], "uncorrected_energy_eV": [0.0, 0.0, 0.19, 0.53, 3.0, 2.25, 2.05], "lengths_angstrom": {"O106–Si160": [1.61, 1.61, 1.61, 1.61, 1.81, 1.97, 2.0], "O106–H291": [3.49, 3.86, 3.32, 2.21, 1.09, 0.97, 1.0], "Hf140–H290": [2.35, 2.37, 3.06, 3.83, 4.21, 4.1, 4.6], "Si160–H290": [3.95, 3.4, 3.14, 2.63, 1.67, 1.48, 1.48], "H290–H291": [0.76, 0.76, 0.75, 0.74, 1.2, 2.84, 2.84]}}}, "hydrogen's_vibrations_in_r²SCAN": {"moving_atoms_with_all_others_held": ["H290", "H291"], "harmonic_modes_per_cm": {"start": [186, 224, 344, 532, 896, 4207], "top": ["716i", 694, 1106, 1221, 1614, 2170], "end": [685, 763, 1142, 1197, 2169, 2973], "H₂ in the gas": [4437]}, "zero_point_energy_to_add_eV": {"barrier": {"H": 0.026, "D": 0.018}, "top_over_H₂_in_the_gas": {"H": 0.15, "D": 0.1}, "reverse_barrier": {"H": -0.132, "D": -0.093}, "reaction_energy": {"H": 0.157, "D": 0.111}}}, "rates": {"about": "Estimates as (kT/h) exp(−barrier/kT), with any zero-point term above, and with no entropy or tunnelling. They are for atoms that already lie as at that end, so the supply of a reactant isn't in them. A barrier under 0.15 eV has none, nor has a path with no top between its ends, or an end that is held or that lies over a dip. The isotope ratio is from the harmonic partition functions of the modes above. An error of 0.1 eV is a factor of 18 at 125 °C, and of 6 at 400 °C.", "forward at 125 °C": {"log10_per_second": {"HSE06": -24.5, "HISS": -26.6, "r²SCAN": -25.3, "r²SCAN+rVV10": -25.1, "RPBE": -24.0}, "spread_in_decades": 2.6, "rate_over_that_with_D_for_every_moving_H": 1.6}, "forward at 400 °C": {"log10_per_second": {"HSE06": -9.0, "HISS": -10.3, "r²SCAN": -9.4, "r²SCAN+rVV10": -9.4, "RPBE": -8.7}, "spread_in_decades": 1.6, "rate_over_that_with_D_for_every_moving_H": 1.8}, "reverse at 125 °C": {"log10_per_second": {"HSE06": 2.2, "HISS": 0.9, "r²SCAN": 2.4, "r²SCAN+rVV10": 2.3, "RPBE": 3.2}, "spread_in_decades": 2.3, "rate_over_that_with_D_for_every_moving_H": 3.3}, "reverse at 400 °C": {"log10_per_second": {"HSE06": 6.8, "HISS": 6.0, "r²SCAN": 6.9, "r²SCAN+rVV10": 6.9, "RPBE": 7.4}, "spread_in_decades": 1.4, "rate_over_that_with_D_for_every_moving_H": 2.2}}, "electrons_in_HSE06": {"gap of Si, eV": 1.13, "start": {"iao_charges": {"H290": 0.05, "H291": 0.04, "O106": -0.9, "Si160": 1.83}}, "top": {"iao_charges": {"H290": -0.27, "H291": 0.34, "O106": -0.79, "Si160": 1.68}, "localised orbitals over the valence edge of Si": [{"eV": -2.53, "spin": "both", "filling": 1.0, "largest_shares": {"H290": 0.17, "O106": 0.06, "O169": 0.05, "O236": 0.04}}]}, "end": {"iao_charges": {"H290": -0.21, "H291": 0.39, "O106": -0.79, "Si160": 1.55}}}, "ends_in_HSE06": {"start": [{"atom": "H290", "bonds_angstrom": {"H291": 0.758, "Hf140": 2.364}, "bond_angles_degrees": [83.3]}, {"atom": "H291", "bonds_angstrom": {"H290": 0.758}}, {"atom": "O106", "bonds_angstrom": {"Si160": 1.607, "Si95": 1.63}, "bond_angles_degrees": [143.1]}, {"atom": "Si160", "bonds_angstrom": {"O106": 1.607, "O220": 1.612, "O169": 1.62, "O236": 1.629}, "bond_angles_degrees": [102.4, 105.9, 106.3, 106.6, 114.1, 121.8]}], "end": [{"atom": "H290", "bonds_angstrom": {"Si160": 1.475}}, {"atom": "H291", "bonds_angstrom": {"O106": 0.991}}, {"atom": "O106", "bonds_angstrom": {"H291": 0.991, "Si95": 1.676, "Si160": 1.992}, "bond_angles_degrees": [108.1, 119.5, 122.5]}, {"atom": "Si160", "bonds_angstrom": {"H290": 1.475, "O169": 1.644, "O220": 1.667, "O236": 1.671, "O106": 1.992}}]}, "near_atoms_in_HSE06_angstrom": {"start": {"H291": [0.42, 1.67, 2.32], "O106": [0.54, -0.69, -0.28], "H290": [0.5, 2.38, 2.09], "Si160": [0.74, -1.47, 1.11], "Si95": [1.28, -0.34, -1.7], "O236": [-0.75, -1.9, 1.61], "O99": [2.49, 0.66, -1.25], "O169": [1.36, -0.57, 2.29], "O220": [1.9, -2.56, 0.86], "Si84": [-0.32, 0.81, -2.96], "O101": [-1.54, -2.78, -0.61], "O103": [-2.07, 2.56, -0.32], "Si119": [-2.0, -2.72, 0.94], "O272": [-3.51, -2.11, 1.08], "Si282": [1.79, -0.93, 3.82], "Si85": [2.44, -1.99, -2.98], "Si90": [-1.95, -3.59, -1.95], "Si251": [3.29, -3.38, 0.99], "H104": [0.8, 4.71, -0.38], "O143": [-1.33, -0.33, 4.68], "O120": [-1.92, -4.2, 1.56], "O139": [1.76, 0.55, 4.5], "Si81": [-3.04, -2.07, -3.31], "O127": [0.68, -1.95, 4.45], "Hf140": [1.39, 2.7, 4.26], "O105": [3.61, -3.92, -0.5], "O173": [-0.43, 2.14, 4.96], "O201": [2.09, 4.02, 2.98], "Si82": [-0.3, -4.8, -3.08]}, "top, those over 0.1 Å from the start": {"H291": [0.0, 0.0, 0.0], "O106": [0.4, -0.84, -0.57], "H290": [0.0, 0.27, 1.14], "Si160": [0.67, -1.27, 1.16], "Si95": [1.31, -0.39, -1.92], "O169": [1.57, -0.7, 2.4], "O220": [1.84, -2.38, 0.71], "Si282": [1.84, -0.96, 3.94], "Si85": [2.48, -2.05, -3.08], "Si251": [3.17, -3.27, 0.98]}, "end, those over 0.1 Å from the start": {"H291": [-0.26, -1.99, -0.94], "O106": [0.62, -1.54, -0.81], "H290": [0.63, 0.3, 0.52], "Si160": [0.79, -1.04, 1.11], "Si95": [1.3, -0.55, -1.99], "O236": [-0.69, -1.74, 1.44], "O99": [2.41, 0.42, -1.28], "O169": [1.2, -0.4, 2.57], "O220": [2.15, -2.01, 1.03], "Si119": [-1.93, -2.64, 0.94], "Si282": [1.8, -0.87, 3.96], "Si85": [2.52, -2.07, -3.24], "Si251": [3.27, -3.15, 1.06], "O120": [-1.84, -4.11, 1.6], "O139": [1.84, 0.61, 4.66], "O127": [0.76, -1.95, 4.62], "Hf140": [1.46, 2.77, 4.28], "O105": [3.43, -3.74, -0.46]}}, "run_times": ["r²SCAN relaxation in our DFT code (289 atoms): 156 s on 16 vCPUs (AMD EPYC).", "r²SCAN single point with a search for lower states in our DFT code (289 atoms): 184 s on 32 vCPUs (AMD EPYC).", "sketches of the reaction's routes from a model of springs: 6 s on 2 vCPUs (AMD EPYC).", "searches for saddles and their ends with a learned potential, and not DFT (291 atoms): 31 s on one shared H100.", "r²SCAN single point in our DFT code, 2 runs (291 atoms): 144 to 162 s each on 16 vCPUs (Intel Xeon).", "r²SCAN relaxation of a reaction's end in our DFT code, 4 runs (291 atoms): 260 to 406 s each on 16 vCPUs (AMD EPYC, Intel Xeon).", "search of the reaction's routes with the learned potential PET-MAD (291 atoms): 906 s on 16 vCPUs (AMD EPYC).", "r²SCAN elastic band in our DFT code (291 atoms): 3,300 s on 32 vCPUs (Intel Xeon).", "r²SCAN single point with a search for lower states in our DFT code, 3 runs (291 atoms): 20 to 26 s each on one H100.", "HSE06 relaxation in our DFT code (289 atoms): 481 s on 32 vCPUs (AMD EPYC).", "HSE06 single point with a search for lower states in our DFT code, 4 runs (289 to 291 atoms): 74 to 80 s each on one H100.", "HSE06 relaxation of a reaction's end in our DFT code, 2 runs (291 atoms): 21 to 27 s each on one H100.", "HSE06 elastic band in our DFT code (291 atoms): 317 s on one H100.", "HISS single point with a search for lower states in our DFT code, 3 runs (291 atoms): 93 to 119 s each on one H100.", "HISS single point with a search for lower states in our DFT code (289 atoms): 100 s on one H200.", "RPBE single point with a search for lower states in our DFT code, 3 runs (291 atoms): 13 to 20 s each on one H100.", "RPBE single point with a search for lower states in our DFT code (289 atoms): 114 s on 32 vCPUs (AMD EPYC).", "r²SCAN+rVV10 single point with a search for lower states in our DFT code, 3 runs (291 atoms): 17 to 22 s each on one H100.", "r²SCAN+rVV10 single point with a search for lower states in our DFT code (289 atoms): 104 s on 32 vCPUs (AMD EPYC).", "r²SCAN displacements of hydrogen in our DFT code, 3 runs (291 atoms): 612 to 2,518 s each on 16 vCPUs (AMD EPYC, Intel Xeon)."]}